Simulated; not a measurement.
{"series": "SiI2OCH(CH2N(CH3)2)(CH3)* → dmap* + SiI2* (dmap is 1-dimethylamino-2-propoxide, C5H12NO), on the clean faces of conductors", "what_changes": "the face", "about": "These values are gathered from the members' own records, and the series may have further members that aren't given here. A pair of members is compared in the methods that have both. The methods disagree on it if two put it in opposite orders, each by more than any stated margin, and it's otherwise too close to tell if one is within that margin. Signs are counted likewise. A percentage is null where the mean size is within the margin. Agreement between methods doesn't show that they're right.", "quantities": [{"quantity": "the reaction's energy, in eV"}, {"quantity": "the barrier, as the rise from the reactants to the highest of them, the top and the products, in eV", "methods_and_checks": ["Plane-wave PAW DFT. rev-vdW-DF2 made the structures and vibrations, from starts that learned potentials proposed, and r²SCAN+rVV10, optB88-vdW and RPBE are single points on those structures. optB88-vdW is close kin to rev-vdW-DF2, so their agreement shows little, and RPBE has no dispersion, so it binds large fragments too weakly. A star marks what is adsorbed. Each fragment is alone in its cell on a clean face, where a film that grows is crowded and rough. Energies are electronic, with no zero-point energy unless they say so. Against 15 barriers of small molecules on Ru, Rh, Ir and NiAl, derived from measurements (three are those of functionals that match molecular beams, one of them RPBE), the mean absolute error was 0.41 eV (46% of the mean size) in rev-vdW-DF2, 0.50 (55%) in r²SCAN+rVV10, 0.35 (39%) in optB88-vdW and 0.16 (18%) in RPBE. On average rev-vdW-DF2 put the 7 from the gas 0.56 eV (77%) too low, the 5 splittings on the surface 0.29 eV (31%) too low and the 3 recombinations 0.28 eV (22%) too high. In rev-vdW-DF2, 29 differences between them of over 0.2 eV (0.87 on average) were 58% off, and 86% had the right sign. So rev-vdW-DF2 missed our pass mark (0.2 eV and 25%, with differences under 50% off and 85% right in sign). RPBE met it. Trends between faces are barely tested. No measured case had a halogen, a precursor or a large ligand, or was on Mo or a silicide."], "members": [{"member": "NiSi(010)", "note": "SiI2OCH(CH2N(CH3)2)(CH3)* moves distant atoms of the slab by up to 0.42 Å, so its energy may include a change of the face itself. The top moves distant atoms of the slab by up to 0.48 Å, so its energy may include a change of the face itself. ", "rev-vdW-DF2": 0.41, "r²SCAN+rVV10": 0.56, "optB88-vdW": 0.39}, {"member": "NiSi(111)", "note": "SiI2* moves an atom of the slab by 0.88 Å, so it doesn't simply lie on the face as that was cut. ", "rev-vdW-DF2": 0.57, "r²SCAN+rVV10": 0.6, "optB88-vdW": 0.57}, {"member": "NiSi₂(111)", "note": "On a rigid slab the saddle has no imaginary mode, so its lowest one is left out of the rates.", "rev-vdW-DF2": 0.68, "r²SCAN+rVV10": 0.74, "optB88-vdW": 0.74}, {"member": "δ-Ni₂Si(100)", "note": "SiI2* is 0.12 eV higher in rev-vdW-DF2 in the lowest pose found with no bond past the usual limit. ", "r²SCAN+rVV10": 1.43}]}]}